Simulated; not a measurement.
{"step": "Al(CH3)BrCl* → Al(CH3)Br* + Cl*", "face": "γ-TiAl(110)", "about": "Part of a network of reactions for the thermal atomic layer deposition of TiAl on itself. The slab was cut from the crystal at rev-vdW-DF2's lattice (a = 2.808, c = 4.064 Å), and is 8.4 Å thick, with its lowest 57% of atoms held and Al outermost. Its indices are those of the usual four-atom cell, whose a is √2 times that one. In rev-vdW-DF2 it had the lowest surface energy, by only 1 to 3%, of 8 endings of 5 low-index faces that aren't polar, each in its smallest cell, at chemical potentials midway between those of the film's equilibria with its two neighbouring solids. In rev-vdW-DF2's tests of this slab with Cl, CO and an adatom, a finer k-mesh than the energies' moved an energy of adsorption by up to 0.02 eV (1.3%), a wider cell (where the site was the same) by 0.02 eV (1.4%), and more held layers by 0.09 eV (6.0%), where the percentages are of those energies' mean size. The film is taken to be this form of the crystal, though it may grow in another, or be amorphous. The clean slab has no moment in rev-vdW-DF2, but r²SCAN+rVV10 has a magnetic state that is 5 meV an atom lower, which isn't used.", "method": "Plane-wave PAW DFT in our DFT code. rev-vdW-DF2 made the structures and vibrations, from starts that learned potentials proposed, and r²SCAN+rVV10, optB88-vdW and RPBE are single points on those structures. optB88-vdW is close kin to rev-vdW-DF2, so their agreement shows little, and RPBE has no dispersion, so it binds large fragments too weakly. A star marks what is adsorbed. Each fragment is alone in its cell on a clean face, where a film that grows is crowded and rough. Energies are electronic, with no zero-point energy unless they say so. The slab is Al48Ti36, with its lowest 48 atoms held, in a cell of 1.37 nm² by 25 Å, with a dipole correction. Its k-mesh is 2×2 shifted for structures and 3×3 for energies, which are extrapolated from a Gaussian smearing of 0.2 eV. Each energy had a search for lower electronic states. rev-vdW-DF2's also tested for a magnet, and the other methods have spin only where it found one. Wavenumbers are with the slab held still, so by the reduced mass the stretch of a bond to one of its atoms is too low, by up to about half where that atom is much the lighter. Reactants and products are each at their lowest found, and apart, from runs that aren't among those timed here. Free molecules and solids were relaxed in rev-vdW-DF2 too, in cells and meshes of their own, and each method has one cutoff for them and the slab. Atoms count as bonded within 1.22 times the sum of their covalent radii plus 0.1 Å, and hollows of different stacking aren't told apart.", "search": "The learned potential PET-MAD began 18 scans and 40 guesses with the bonds half made, and refined the lowest, which it also tried at 24 other places. Another learned potential climbed from 32 copies of the lowest tops. DFT tried 3 of the lowest paths, and a lower one may exist. Moves between sites and conformers are taken to be faster than the step. One calculator jumped between all these structures, which is the likely cause of any warning on its trajectory's energy.", "known_errors": ["Against 15 barriers of small molecules on Ru, Rh, Ir and NiAl, derived from measurements (three are those of functionals that match molecular beams, one of them RPBE), the mean absolute error was 0.41 eV (46% of the mean size) in rev-vdW-DF2, 0.50 (55%) in r²SCAN+rVV10, 0.35 (39%) in optB88-vdW and 0.16 (18%) in RPBE. On average rev-vdW-DF2 put the 7 from the gas 0.56 eV (77%) too low, the 5 splittings on the surface 0.29 eV (31%) too low and the 3 recombinations 0.28 eV (22%) too high. In rev-vdW-DF2, 29 differences between them of over 0.2 eV (0.87 on average) were 58% off, and 86% had the right sign. So rev-vdW-DF2 missed our pass mark (0.2 eV and 25%, with differences under 50% off and 85% right in sign). RPBE met it. Trends between faces are barely tested. No measured case had a halogen, a precursor or a large ligand, or was on Mo or a silicide.", "In all 26 whole reactions that were checked against tabulated enthalpies (of metal halides, carbonyls and RuO₄), all four methods put the way from the gaseous precursor to the film too far uphill, by a mean 1.6 to 1.9 eV a molecule (47% to 57% of the mean size). Their spread doesn't show this error, and how it's shared among the steps is unknown.", "A random 162 steps were searched again on PET-MAD alone, about three times as hard and from another seed. In rev-vdW-DF2 its top was over 0.1 eV lower (about 14% of a typical barrier) in 24, and that much higher in 11. Only 10 of the lower ones were converged saddles that lead to the products, and those were at most 0.5 eV lower.", "As a test of the program alone, VASP made r²SCAN+rVV10 single points on the same structures for 1099 steps of smaller fragments without spin. Its barriers differed from our DFT code's by a mean 0.004 eV (0.6% of their mean size), and by at most 0.03."], "outcome": "The top is a saddle that was converged on DFT's forces, with a negative curvature along its mode. DFT relaxations from its two sides gave the structures before and after it. Those could stop at 0.05 eV/Å, so either may be a shelf and no true minimum.", "top_above_the_reactants_eV": {"rev-vdW-DF2": 0.21, "r²SCAN+rVV10": 0.26, "optB88-vdW": 0.21, "RPBE": 0.21, "range": "0.05 eV, 22% of their mean size (0.05 eV without RPBE)"}, "top_above_the_free_molecule_eV": {"rev-vdW-DF2": -1.56, "r²SCAN+rVV10": -1.64, "optB88-vdW": -1.55, "RPBE": -0.76, "range": "0.88 eV, 64% of their mean size (0.09 eV without RPBE)", "signs": "agree"}, "reaction_energy_eV": {"rev-vdW-DF2": 0.17, "r²SCAN+rVV10": 0.21, "optB88-vdW": 0.19, "RPBE": 0.13, "range": "0.08 eV, 46% of their mean size (0.04 eV without RPBE)", "signs": "agree"}, "rates": {"about": "By transition-state theory, at kT/h over the highest in free energy of the top and the two sides, with no tunnelling, diffusion or count of equivalent paths. Where two fragments meet, a constant is per site, and is to be multiplied by both coverages. The adsorbate's atoms vibrate harmonically on a rigid slab, with imaginary modes and those under 50 cm⁻¹ raised to that, which understates the entropy of what is loosely bound.", "°C": [200, 300, 400], "forward": {"rev-vdW-DF2_zero_point_change_to_the_top_eV": -0.01, "rev-vdW-DF2_prefactor_over_the_top_at_300_°C_per_s": "5.0e+12", "log10_rate_constant_per_s": {"rev-vdW-DF2": [10.6, 11.0, 11.2], "r²SCAN+rVV10": [10.1, 10.5, 10.9], "optB88-vdW": [10.5, 10.9, 11.2], "RPBE": [10.5, 10.9, 11.2], "range": [0.5, 0.5, 0.3], "range_without_RPBE": [0.5, 0.5, 0.3]}}, "backward": {"rev-vdW-DF2_zero_point_change_to_the_top_eV": 0.0, "rev-vdW-DF2_prefactor_over_the_top_at_300_°C_per_s": "2.6e+12", "log10_rate_constant_per_s": {"rev-vdW-DF2": [12.0, 12.1, 12.2], "r²SCAN+rVV10": [11.9, 12.0, 12.1], "optB88-vdW": [12.2, 12.2, 12.3], "RPBE": [11.6, 11.7, 11.8], "range": [0.6, 0.5, 0.5], "range_without_RPBE": [0.3, 0.2, 0.2]}}, "from_the_gas": {"about": "Of an ideal gas that is trapped at every collision, and then either leaves or takes this step, on 15 sites a nm².", "collisions_per_site_and_s_at_10_Pa": [6400.0, 5800.0, 5400.0], "log10_chance_per_collision": {"rev-vdW-DF2": [0.0, 0.0, 0.0], "r²SCAN+rVV10": [0.0, 0.0, 0.0], "optB88-vdW": [0.0, 0.0, 0.0], "RPBE": [0.0, 0.0, -0.1], "range": [0.0, 0.0, 0.1], "range_without_RPBE": [0.0, 0.0, 0.0]}}}, "in_rev-vdW-DF2": {"apart": {"Al(CH3)BrCl*": "Al to 4 Al and 1 Ti; Br to 1 Al; Cl to 1 Al", "Al(CH3)Br*": "Al to 4 Al and 1 Ti; Br to 1 Al", "Cl*": "Cl to 2 Al"}, "along_the_path": {"before": {"eV_against_the_top_on_the_structures_mesh": -0.2, "parting_Al1–Cl7_Å": 2.41, "bonded": "Al to 4 Al and 1 Ti; Br to 1 Al; Cl to 1 Al"}, "top": {"eV_against_the_top_on_the_structures_mesh": 0.0, "parting_Al1–Cl7_Å": 3.26, "bonded": "Al to 4 Al and 1 Ti; Br to 1 Al; Cl to 1 Al"}, "after": {"eV_against_the_top_on_the_structures_mesh": -0.07, "parting_Al1–Cl7_Å": 3.69, "bonded": "Al to 4 Al and 1 Ti; Br to 1 Al; Cl to 2 Al"}}, "at_the_top": {"bonds_to_the_slab_Å": {"Al1–Ti(s)": [2.67], "Al1–Al(s)": [2.86, 2.9, 2.92, 2.93], "Br2–Al(s)": [2.5], "Cl7–Al(s)": [2.27]}, "own_bonds_Å": {"Al1–Br2": 2.61, "Al1–C3": 1.97, "C3–H4": 1.1, "C3–H5": 1.1, "C3–H6": 1.1}, "bader_charge_e": -1.32, "bader_charges_e": {"Al1": 1.02, "Br2": -0.81, "C3": -0.71, "H4": 0.02, "H5": 0.01, "H6": -0.02, "Cl7": -0.83}, "work_function_eV": {"clean": 4.29, "with_it": 4.71}, "d_band_centre_of_the_bonded_atoms_when_clean_eV": 1.13, "largest_move_of_a_slab_atom_Å": 0.18, "wavenumbers_cm-1": "61i 33 48 62 69 106 119 144 147 193 224 247 608 627 655 1168 1385 1388 2920 2991 3017", "structure_Å": "Al1 0.00 0.00 1.43; Br2 1.83 -1.42 2.63; C3 -0.65 0.91 3.06; H4 -0.93 0.17 3.82; H5 0.16 1.54 3.47; H6 -1.51 1.57 2.88; Cl7 -2.08 -2.39 2.20; Ti(s) -0.02 -0.11 -1.24; Al(s) -2.16 -1.48 0.12; Al(s) 2.09 -1.53 0.14; Al(s) -2.16 1.30 -0.04; Al(s) 2.08 1.32 -0.03"}}, "notes": ["No barrier was sought between the gas and its adsorbed state."], "run_times": ["a search for a fragment's poses with the learned potential PET-MAD (91 atoms): 520 s on 16 vCPUs (AMD EPYC).", "a search for a step's saddles with the learned potential PET-MAD (91 atoms): 1,149 s on 16 vCPUs (AMD EPYC).", "rev-vdW-DF2 search for a saddle and its ends in our DFT code, with the learned potential PET-MAD choosing the steps, 2 runs (91 atoms): 295 to 412 s each on 16 vCPUs (AMD EPYC, Intel Xeon).", "rev-vdW-DF2 relaxation of a slab in our DFT code (84 atoms): 24 s on 16 vCPUs (AMD EPYC).", "rev-vdW-DF2 single point on a slab in our DFT code, with a search for lower electronic states, 3 runs (84 to 91 atoms): 22 to 300 s each on 16 vCPUs (AMD EPYC).", "r²SCAN+rVV10 single point on a slab in our DFT code, with a search for lower electronic states, 2 runs (84 to 91 atoms): 85 to 148 s each on 16 vCPUs (AMD EPYC).", "optB88-vdW single point on a slab in our DFT code, with a search for lower electronic states, 2 runs (84 to 91 atoms): 35 to 53 s each on 16 vCPUs (AMD EPYC).", "RPBE single point on a slab in our DFT code, with a search for lower electronic states, 2 runs (84 to 91 atoms): 26 to 46 s each on 16 vCPUs (AMD EPYC).", "searches for saddles and their ends with a learned potential, and not DFT (91 atoms): 6 s on one shared H100.", "rev-vdW-DF2 force constants of an adsorbate by finite differences in our DFT code, 2 runs (91 atoms): 388 to 838 s each on 16 vCPUs (AMD EPYC, Intel Xeon)."]}